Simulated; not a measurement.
{"formula": "KF", "space_group": "Fm-3m", "property": "the elastic constants, and the bulk, shear and Young's moduli", "method": {"name": "small strains, starting from the crystal as relaxed in r²SCAN", "program": "VASP 6.6.1", "run_in": "r²SCAN", "as_run": ["VASP strained the relaxed crystal, in r²SCAN."], "in_general": "The cell is strained slightly along each independent direction, its atoms are relaxed, and the elastic constants are read from the stresses, in the ground state's own method and magnetic order. The moduli are Hill's means for a dense polycrystal at 0 K. They say how a perfect crystal gives at first, and nothing of when it yields or breaks. Our DFT code, VASP or ABINIT gives the forces and stresses, and our own scripts fit the constants to them. Outside our DFT code they also relax the atoms, and they correct VASP's stress for its cutoff."}, "notes": ["VASP strained the relaxed crystal, in r²SCAN."], "structure": {"cell": {"a": 5.315}, "sites": [["K", "4a", 0, 0, 0], ["F", "4b", 0.5, 0.5, 0.5]], "relaxed_in": "r²SCAN", "starting_structure": "a measured one from the Crystallography Open Database"}, "values": {"bulk_modulus_in_GPa": 35, "shear_modulus_in_GPa": 18, "Young's_modulus_in_GPa": 46}, "notes_on_the_results": {"notes": ["Elastic constants in GPa (atoms relaxed under strains of about 1%): C₁₁ = 76.7, C₁₂ = 14.2, C₄₄ = 12.3.", "A polycrystal, by Hill's mean: bulk modulus 35.0 GPa, shear modulus 18.1 GPa, Young's modulus 46.3 GPa, Poisson's ratio 0.28."]}, "run_times": {"this_calculation": ["The learned potential PET-OMat, finite-difference Hessian to precondition DFT's relaxation, 2 runs (2 atoms): 1 s each on 4 vCPUs (AMD EPYC).", "VASP, r²SCAN relaxation in a fixed cell for the elastic constants, 2 runs (2 atoms, 8×8×8 k-mesh, 1 step): 19 to 20 s each on 4 vCPUs (AMD EPYC).", "Together these used 2.7 vCPU-minutes."]}}